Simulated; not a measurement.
{"formula": "NbAs", "space_group": "I4_1md", "property": "vacancy", "of": {"defect": "Nb vacancy", "charge": 0}, "method": {"name": "r²SCAN supercell, relaxed in a fixed cell", "program": "our DFT code", "known_error": "In 25 pure metals the vacancy's energy was 0.3 eV from the measured one on average and up to 1.1 eV off; no alloy or metallic compound was checked, and of magnetic compounds only two oxides, whose O vacancies were 0.3 and 0.9 eV too high."}, "notes": ["It is in a supercell of 48 atoms that repeats every 9.8 Å.", "In the compound the chemical potential of Nb is at most its element's, and wherever it is lower, the vacancy costs less by as much."], "caution": "The crystal's structure or ground state is in some doubt; see the notes after the results.", "structure": {"cell": {"a": 3.458, "c": 11.763}, "sites": [["Nb", "4a", 0, 0, 0], ["As", "4a", 0, 0, 0.4178]], "relaxed_in": "r²SCAN", "starting_structure": "a measured one from the Crystallography Open Database"}, "values": {"formation_energy_with_its_atom_put_in_its_element_eV": 3.64, "the_same_with_no_atom_moved_eV": 3.85, "element_as": "bcc Nb (space group Im-3m)", "change_of_net_moment_muB": 0.0}, "ground_state": {"method": "r²SCAN", "program": "our DFT code", "energy_above_hull_meV_per_atom": 0, "magnetic_order": "none"}, "notes_on_the_results": {"notes": ["Relaxing moves the nearest atoms: 6 As by 0.04 Å inwards on average.", "A learned potential (PET-OMat) gave DFT its first guess, and found no other low minimum by pushing the atoms around this vacancy.", "The remaining notes are on the crystal's structure and ground state.", "Only estimates put some other structures of this formula higher, so one may still be lower. They rest partly on a stored DFT result in ABINIT's r²SCAN, shifted by a fit to the scale of our DFT code's r²SCAN, and partly on a structure that a learned potential relaxed, and DFT didn't.", "The ground state's bands, in r²SCAN, touch or overlap only slightly, and that functional can close a real gap."]}, "run_times": {"this_property": ["The learned potential PET-OMat, relaxations of a supercell with a vacancy (47 atoms, 1 defect position): 30 s on 16 vCPUs (Intel Xeon).", "Our DFT code, r²SCAN relaxation in a fixed cell, 2 runs (3×3×3 k-mesh): 3.1 min (47 atoms, 4 steps) and 5.6 min (48 atoms, 3 steps) on 16 vCPUs.", "Our DFT code, r²SCAN single point, 5 runs: from 34 s (4 atoms, 2,304 k-points) to 6.6 min (47 atoms, 192 k-points) on 16 vCPUs, summing to 15 min.", "Our DFT code, r²SCAN single point (4 atoms, 324 k-points): 3 s on 4 vCPUs (AMD EPYC).", "Together these used 6.5 vCPU-hours.", "Its runs, timed or not, include those on the perfect crystal, but not any shared ones behind its element's energy."]}}